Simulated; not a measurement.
{"series": "RuO(acac)* → Ru(acac)* + O* (acac is acetylacetonate, C5H7O2), on the clean faces of conductors", "what_changes": "the face", "about": "These values are gathered from the members' own records, and the series may have further members that aren't given here. A pair of members is compared in the methods that have both. The methods disagree on it if two put it in opposite orders, each by more than any stated margin, and it's otherwise too close to tell if one is within that margin. Signs are counted likewise. A percentage is null where the mean size is within the margin. Agreement between methods doesn't show that they're right.", "quantities": [{"quantity": "the reaction's energy, in eV", "methods_and_checks": ["Plane-wave PAW DFT. rev-vdW-DF2 made the structures and vibrations, from starts that learned potentials proposed, and r²SCAN+rVV10, optB88-vdW and RPBE are single points on those structures. optB88-vdW is close kin to rev-vdW-DF2, so their agreement shows little, and RPBE has no dispersion, so it binds large fragments too weakly. A star marks what is adsorbed. Each fragment is alone in its cell on a clean face, where a film that grows is crowded and rough. Energies are electronic, with no zero-point energy unless they say so. Against 9 binding energies of H, O and small molecules on Ru, Rh and Ir, derived from measurements, the mean absolute error was 0.33 eV (29% of the mean size) in rev-vdW-DF2, 0.49 (43%) in r²SCAN+rVV10, 0.33 (29%) in optB88-vdW and 0.29 (25%) in RPBE. In rev-vdW-DF2, all of them were too strong. RPBE's error is mostly that of NH₃ and two alkanes, which it binds too weakly or not at all. In rev-vdW-DF2, 7 differences between them of over 0.2 eV (0.61 on average) were 25% off, and 100% had the right sign. So rev-vdW-DF2 missed our pass mark (0.2 eV and 25%, with differences under 50% off and 85% right in sign). Trends between faces are barely tested. No measured case had a halogen, a precursor or a large ligand, or was on Mo or a compound. In all 26 whole reactions that were checked against tabulated enthalpies (of metal halides, carbonyls and RuO₄), all four methods put the way from the gaseous precursor to the film too far uphill, by a mean 1.6 to 1.9 eV a molecule (47% to 57% of the mean size). Their spread doesn't show this error, and how it's shared among the steps is unknown."], "members": [{"member": "Ru(0001)", "rev-vdW-DF2": -0.23, "r²SCAN+rVV10": -0.2, "optB88-vdW": -0.33, "RPBE": -0.92}, {"member": "Ru(10-11)", "rev-vdW-DF2": -0.2, "r²SCAN+rVV10": -0.17, "optB88-vdW": -0.25, "RPBE": -0.36}, {"member": "Ru(10-15)", "rev-vdW-DF2": -0.1, "r²SCAN+rVV10": -0.13, "optB88-vdW": -0.13, "RPBE": -0.17}], "agreement": {"margin": 0.05, "all methods but RPBE": {"on_each_member's_sign": {"agree": 3, "disagree": 0}, "on_each_pair's_order": {"agree": 1, "disagree": 0, "too_close_to_tell": 2}}, "all methods": {"on_each_member's_sign": {"agree": 3, "disagree": 0}, "on_each_pair's_order": {"agree": 1, "disagree": 0, "too_close_to_tell": 2}}, "r²SCAN+rVV10 against rev-vdW-DF2": {"on_each_member's_sign": {"agree": 3, "disagree": 0}, "on_each_pair's_order": {"agree": 1, "disagree": 0, "too_close_to_tell": 2}, "mean_difference": 0.01, "mean_absolute_difference_as_percent_of_the_mean_size": 17.0, "mean_absolute_difference_in_changes_between_members_as_percent_of_their_mean_size": 46.2}, "optB88-vdW against rev-vdW-DF2": {"on_each_member's_sign": {"agree": 3, "disagree": 0}, "on_each_pair's_order": {"agree": 2, "disagree": 0, "too_close_to_tell": 1}, "mean_difference": -0.06, "mean_absolute_difference_as_percent_of_the_mean_size": 34.0, "mean_absolute_difference_in_changes_between_members_as_percent_of_their_mean_size": 53.8}, "RPBE against rev-vdW-DF2": {"on_each_member's_sign": {"agree": 3, "disagree": 0}, "on_each_pair's_order": {"agree": 2, "disagree": 0, "too_close_to_tell": 1}, "mean_difference": -0.307, "mean_absolute_difference_as_percent_of_the_mean_size": 173.6, "mean_absolute_difference_in_changes_between_members_as_percent_of_their_mean_size": 476.9}}}, {"quantity": "the barrier, as the rise from the reactants to the highest of them, the top and the products, in eV", "methods_and_checks": ["Plane-wave PAW DFT. rev-vdW-DF2 made the structures and vibrations, from starts that learned potentials proposed, and r²SCAN+rVV10, optB88-vdW and RPBE are single points on those structures. optB88-vdW is close kin to rev-vdW-DF2, so their agreement shows little, and RPBE has no dispersion, so it binds large fragments too weakly. A star marks what is adsorbed. Each fragment is alone in its cell on a clean face, where a film that grows is crowded and rough. Energies are electronic, with no zero-point energy unless they say so. Against 15 barriers of small molecules on Ru, Rh, Ir and NiAl, derived from measurements (three are those of functionals that match molecular beams, one of them RPBE), the mean absolute error was 0.41 eV (46% of the mean size) in rev-vdW-DF2, 0.50 (55%) in r²SCAN+rVV10, 0.35 (39%) in optB88-vdW and 0.16 (18%) in RPBE. On average rev-vdW-DF2 put the 7 from the gas 0.56 eV (77%) too low, the 5 splittings on the surface 0.29 eV (31%) too low and the 3 recombinations 0.28 eV (22%) too high. In rev-vdW-DF2, 29 differences between them of over 0.2 eV (0.87 on average) were 58% off, and 86% had the right sign. So rev-vdW-DF2 missed our pass mark (0.2 eV and 25%, with differences under 50% off and 85% right in sign). RPBE met it. Trends between faces are barely tested. No measured case had a halogen, a precursor or a large ligand, or was on Mo or a silicide. In all 26 whole reactions that were checked against tabulated enthalpies (of metal halides, carbonyls and RuO₄), all four methods put the way from the gaseous precursor to the film too far uphill, by a mean 1.6 to 1.9 eV a molecule (47% to 57% of the mean size). Their spread doesn't show this error, and how it's shared among the steps is unknown."], "members": [{"member": "Ru(0001)", "rev-vdW-DF2": 0.53, "r²SCAN+rVV10": 0.63, "optB88-vdW": 0.43, "RPBE": 0.0}, {"member": "Ru(10-11)", "rev-vdW-DF2": 0.38, "r²SCAN+rVV10": 0.42, "optB88-vdW": 0.38, "RPBE": 0.3}, {"member": "Ru(10-15)", "rev-vdW-DF2": 0.89, "r²SCAN+rVV10": 1.01, "optB88-vdW": 0.82, "RPBE": 0.77}], "agreement": {"margin": 0.05, "all methods but RPBE": {"on_each_member's_sign": {"agree": 3, "disagree": 0}, "on_each_pair's_order": {"agree": 2, "disagree": 0, "too_close_to_tell": 1}}, "all methods": {"on_each_member's_sign": {"agree": 2, "disagree": 0, "too_close_to_tell": 1}, "on_each_pair's_order": {"agree": 2, "disagree": 1}}, "r²SCAN+rVV10 against rev-vdW-DF2": {"on_each_member's_sign": {"agree": 3, "disagree": 0}, "on_each_pair's_order": {"agree": 3, "disagree": 0}, "mean_difference": 0.0867, "mean_absolute_difference_as_percent_of_the_mean_size": 14.4, "mean_absolute_difference_in_changes_between_members_as_percent_of_their_mean_size": 15.7}, "optB88-vdW against rev-vdW-DF2": {"on_each_member's_sign": {"agree": 3, "disagree": 0}, "on_each_pair's_order": {"agree": 2, "disagree": 0, "too_close_to_tell": 1}, "mean_difference": -0.0567, "mean_absolute_difference_as_percent_of_the_mean_size": 9.4, "mean_absolute_difference_in_changes_between_members_as_percent_of_their_mean_size": 19.6}, "RPBE against rev-vdW-DF2": {"on_each_member's_sign": {"agree": 2, "disagree": 0, "too_close_to_tell": 1}, "on_each_pair's_order": {"agree": 2, "disagree": 1}, "mean_difference": -0.243, "mean_absolute_difference_as_percent_of_the_mean_size": 40.6, "mean_absolute_difference_in_changes_between_members_as_percent_of_their_mean_size": 88.2}}}]}